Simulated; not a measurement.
{"formula": "TaNiAs", "space_group": "Pnma", "property": "plasma frequency and Fermi velocity", "method": {"name": "r²SCAN", "program": "The DFT code and BoltzTraP2 26.3.1", "known_error": "In our tests on 28 metals, its plasma frequencies missed the measured ones by 13% in the median and were mostly too high, most of all in the magnets Fe and FeSn, at 1.7 and 2.6 times the measured."}, "notes": ["BoltzTraP2 interpolated the bands from 10475 irreducible k-points. The sums over the Fermi surface are at 300 K, without spin–orbit coupling. The plasma frequency is Drude's, unscreened. All electrons are taken to have one mean free path λ, which isn't calculated. Correlations that make electrons heavier are left out."], "values": {"plasma_frequency_eV": 2.24, "rms_fermi_velocity_1e5_m_per_s": 4.97, "resistivity_times_mean_free_path_1e-16_ohm_m2": 49.5, "lowest_plasma_frequency_eV": 2.14, "highest_plasma_frequency_eV": 2.38, "resistivity_times_mean_free_path_along_best_axis_1e-16_ohm_m2": 45.5, "resistivity_times_mean_free_path_along_worst_axis_1e-16_ohm_m2": 52.3}, "structure": {"cell": {"a": 6.301, "b": 3.664, "c": 7.289}, "sites": [["Ta", "4c", 0.0151, 0.25, 0.161], ["Ni", "4c", 0.1654, 0.25, 0.5788], ["As", "4c", 0.2937, 0.25, 0.8815]], "relaxed_in": "r²SCAN", "starting_structure": "a calculated one from the Materials Project"}, "ground_state": {"method": "r²SCAN", "program": "dft", "energy_above_hull_meV_per_atom": 36, "magnetic_order": "none"}, "notes_on_the_results": {"notes": ["The plasma frequency is 2.38 eV along a, 2.20 along c and 2.14 along b, with a root mean square of 2.24.", "The resistivity times λ is 45.5 × 10⁻¹⁶ Ω m² along a, 51.4 along b and 52.3 along c, with a harmonic mean of 49.5."]}, "run_times": {"this_property": ["r²SCAN single point with band energies, 21 runs (12 atoms, 270 k-points): from 10 s (bands at 90 k-points) to 59 s (bands at 1,310 k-points) on 16 vCPUs, summing to 11 min.", "BoltzTraP2, band interpolation and Boltzmann transport, 4 runs (12 atoms): from 4 s (6 bands, 90 irreducible k-points) to 14 s (7 bands, 1,400 irreducible k-points) on 4 vCPUs (Intel Xeon), summing to 27 s.", "BoltzTraP2, band interpolation and Boltzmann transport, 2 runs (12 atoms, 7 bands): 46 s (3,762 irreducible k-points) and 9.0 min (10,475 irreducible k-points) on 32 vCPUs (AMD EPYC).", "Together these used 8.2 vCPU-hours."]}}